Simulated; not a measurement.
{"formula": "CrTe2", "space_group": "P6_3mc", "property": "magnetic moments under pressure", "method": {"name": "r²SCAN+rVV10, from cells of slightly less and more volume with the shape and atoms relaxed, at 0 K", "program": "dft", "known_error": "In our tests of r²SCAN on three strongly magnetic metals, the net moment's fall with pressure was within 12% of the measured one in two of them, but three times too small in YFe₂, and in 29 crystals whose d ln m/d ln V was 1 or more, another meta-GGA found no magnetic order in half, and typically differed by a factor of two in the rest."}, "notes": ["Its molecules, chains or layers are only weakly bound to one another, so the modulus, and any slope per GPa, is rough.", "The values leave out spin–orbit coupling.", "The remaining notes are on the crystal's structure and ground state.", "r²SCAN+rVV10 can give a metal moments that are too large, or that the real one lacks, and can choose the wrong order.", "r²SCAN's large moments on Cr made several metals' volumes over 5% too large in our tests."], "caution": "The crystal's structure or ground state is in some doubt; see the notes after the results.", "structure": {"cell": {"a": 3.806, "c": 12.603}, "sites": [["Cr", "2b", "1/3", "2/3", 0], ["Te", "2a", 0, 0, 0.1245], ["Te", "2b", "1/3", "2/3", 0.3762]], "relaxed_in": "r²SCAN+rVV10", "starting_structure": "a calculated one from the Open Quantum Materials Database"}, "values": {"log_moment_slope_with_log_volume": 0.45, "hydrostatic_bulk_modulus_GPa": 36.2}, "ground_state": {"method": "r²SCAN+rVV10", "program": "dft", "energy_above_hull_meV_per_atom": 29, "magnetic_order": "ferromagnetic", "kind_of_order_is_decided_in_this_method": false}, "notes_on_the_results": {"notes": ["With 2% less and more volume (steps of 0.02 in ln V), and the shape and atoms relaxed, in the same magnetic order, the pressure changes by +0.78 and −0.67 GPa, which is a bulk modulus of 36.2 GPa. Each 1% of volume changes a by 0.25% and c by 0.50%.", "The integral of the spin density's size, which is 1.28 μB per atom, changes by −0.93% when squeezed and by +0.86% when stretched, so d ln m/d ln V is 0.45. The net moment changes by −0.005 and +0.007 μB per formula unit.", "The remaining notes are on the crystal's structure and ground state.", "The crystal's relaxation began in space group Pmn2_1 with 12 atoms in the primitive cell, and ended within 0.03 Å of the higher symmetry of space group P6_3mc.", "Another structure of this formula, one from the Materials Project in space group P-3m1, lies 11 meV per atom below the crystal.", "The magnetic order is undecided, since the lowest states are too close to rank with confidence."]}, "run_times": {"this_property": ["r²SCAN+rVV10 relaxation in a fixed cell, 8 runs (12 atoms, 288 k-points, spin-polarised): from 49 s (1 step) to 2.1 min (3 steps) on 16 vCPUs, summing to 11 min."]}}